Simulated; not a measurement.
{"material": "amorphous SiO₂/largely crystalline HfO₂ with an oxide layer of 75% Dy and 25% Lu", "family": "dipole layers between amorphous silica and largely crystalline hafnia", "design": {"dopant": "Dy", "codopant": "Lu", "share": 25}, "added_cations_1e14_per_cm2": {"Dy": 5.44, "Lu": 1.81}, "method": "Learned potentials made this structure. NEP89 quenched the two films, and PET-MAD relaxed them, and then, with every mass set to 25 u, melted the middle of the stack at 5000 K, held it at 3200 K for 4.5 ps, cooled it to 1400 K in 9 ps and then to 100 K, and relaxed it. r²SCAN in our DFT code at 500 eV (PAW, Γ point, dipole correction) then relaxed it for up to 12 steps, towards 0.12 eV/Å. Atoms tagged 0 stayed where the potentials put them, and those tagged 2 moved as one body. The undoped stacks' and crystalline oxides' values were calculated beforehand in our DFT code, with the same PAW files. A threshold shift is the vacuum step of a blank, which is the same stack with a layer of HfO₂, less this stack's. The learned potential is poor for open 4f shells, so it melted Y in place of Dy, and only the DFT relaxation tells the two apart. There Dy is trivalent, with its 4f electrons held in the core, so their levels are left out of the gap.", "check_against_measurements": "This method missed its check: for six elements, differences between mean shifts were 0.32 V off, where 0.25 was allowed and predicting no change gives 0.44. That supports a large change's direction, and not its size. The other quantities are unchecked. Measured with Dy alone, in other stacks: about −0.25 V from a 1 nm cap, of which an unknown share reached the interface (Van Elshocht et al., Journal of Vacuum Science and Technology B 27, 209, 2009). No measured shift was compared for Lu.", "limits": "There is no silicon channel, gate metal or fixed charge, and the layer was put at the interface by hand. The potentials have no explicit long-range electrostatics. PET-MAD's energies favour large dipoles more than r²SCAN's do, so it probably exaggerates differences between layers. The slab's free faces can set its gap. The melt's height is fixed by an assumed volume for each oxide, which the added thickness mostly repeats.", "note": "This is one small glass. Its step scatters from glass to glass by 0.6 to 1.2 V, depending on the layer, so only the mean of many is a prediction. A state's shares are as our DFT code divides it among the atoms, and another division would give other shares.", "caution": "Some of these results are doubtful; see the notes after them.", "zero_of_the_shifts": "The blank only adds HfO₂ to HfO₂, which should shift nothing, yet its vacuum step lies 0.26 ± 0.05 V from that of the stack with no layer, for an unknown cause. So the zero of these shifts is unsure by about that much, and those from the blank were mostly more negative than the measured ones.", "threshold_shift_of_all_cells_V": {"mean": -0.38, "standard_error": 0.07, "cells": 128, "mean_from_the_stack_with_no_layer": -0.116}, "r2SCAN": {"vacuum_step_hafnia_less_silica_eV": -0.622, "slab_gap_eV": 4.196, "highest_filled_state_shares": {"O": 0.94, "Si": 0.0, "Hf": 0.02, "Dy": 0.02, "Lu": 0.02}, "lowest_empty_state_shares": {"O": 0.39, "Si": 0.0, "Hf": 0.61, "Dy": 0.0, "Lu": 0.0}, "threshold_shift_V": -0.152, "largest_force_left_eV_per_angstrom": 0.337, "dopants": {"Dy": {"effective_coordination_number": 5.09, "oxygen_bond_angstrom": 2.248, "share_of_its_oxygens_on_Si": 0.5, "share_of_its_oxygens_on_Hf": 0.46}, "Lu": {"effective_coordination_number": 5.11, "oxygen_bond_angstrom": 2.22, "share_of_its_oxygens_on_Si": 0.67, "share_of_its_oxygens_on_Hf": 0.44}}, "Si_O_Si_bridges": 39, "oxygens_on_one_Si": 18, "O_O_bonds": 0}, "structure_from_the_learned_potentials": {"cell_angstrom": [10.5, 10.5, 29.0], "elements": "O O O O O O Si O O O O Si O Si O O O O O O Si Si O O O Si O O Si Si O O Si O O O Si Si O O O Si O Si O Si O O O O O Si Si Si O O Si Si O Si O Si O Si O O O Si O O O Si O O O Hf O O O Hf Hf Hf O O O Hf Hf O O O O O O O O O O O Hf O O Hf O Hf O Hf O O Hf Hf O O Hf O O Hf Hf Hf O O O O O Hf Hf Hf O O O O O O Hf O O O Hf Hf O O Hf Hf O O O O O O Dy Dy O O Lu O Dy Dy O Lu Dy O O O O Dy", "tags": "10001101011011010100010001101011110100110100101110011000110110110010001012112222121121221212222111111221211221212112211222212111121221121112221211111111111111111111", "positions_angstrom": [[1.054, 3.564, 10.905], [0.661, 9.747, 8.178], [6.392, 0.08, 5.914], [7.056, 6.276, 7.803], [2.926, 2.173, 11.992], [6.74, 4.401, 9.782], [3.548, 4.322, 8.425], [3.565, 10.162, 12.46], [1.014, 5.761, 5.555], [2.037, 9.005, 10.514], [3.506, 7.581, 12.258], [2.032, 4.522, 5.854], [2.607, 2.882, 15.15], [6.146, 9.405, 9.878], [0.21, 8.219, 6.06], [8.597, 1.946, 9.434], [8.786, 9.761, 6.903], [4.679, 8.952, 10.31], [6.623, 9.384, 8.328], [3.448, 2.837, 9.073], [7.683, 5.137, 8.734], [3.027, 6.471, 13.316], [4.848, 4.446, 7.456], [6.923, 8.059, 5.978], [3.56, 4.6, 5.202], [10.184, 6.624, 9.531], [8.861, 8.252, 12.649], [0.083, 6.417, 7.967], [1.593, 10.202, 9.494], [8.781, 2.547, 7.928], [7.18, 8.42, 10.656], [3.193, 5.131, 9.809], [0.646, 5.421, 18.495], [2.426, 5.242, 12.391], [0.452, 0.403, 5.8], [0.571, 1.579, 12.89], [10.4, 6.648, 6.357], [6.131, 1.59, 6.481], [0.856, 6.096, 10.469], [8.881, 10.366, 11.091], [1.228, 3.154, 5.405], [1.934, 4.956, 10.88], [7.602, 1.926, 7.04], [0.953, 1.858, 6.366], [9.749, 8.1, 10.064], [5.069, 4.354, 5.849], [8.833, 5.726, 9.811], [6.422, 0.475, 10.382], [4.772, 1.766, 14.074], [2.431, 1.623, 6.976], [10.278, 2.245, 7.421], [1.38, 2.054, 11.54], [7.934, 1.124, 10.671], [3.51, 1.493, 8.168], [5.62, 2.829, 5.529], [5.017, 1.381, 7.634], [8.696, 8.745, 11.123], [8.464, 7.249, 13.904], [8.871, 6.285, 5.87], [3.442, 8.975, 11.417], [1.014, 0.98, 10.321], [7.275, 6.494, 6.212], [6.998, 7.434, 14.642], [7.859, 3.434, 16.232], [2.263, 4.556, 7.466], [8.531, 4.134, 7.796], [7.645, 2.137, 11.879], [10.399, 9.663, 6.733], [6.222, 5.468, 5.457], [3.064, 0.186, 8.977], [8.322, 5.728, 13.342], [7.186, 9.444, 6.793], [7.652, 6.822, 20.174], [4.122, 10.28, 23.785], [2.302, 1.497, 18.212], [9.463, 8.132, 19.539], [9.358, 2.633, 21.784], [7.618, 7.839, 23.74], [7.624, 10.282, 23.788], [5.869, 3.88, 23.368], [5.899, 2.939, 19.662], [7.62, 1.222, 22.263], [5.506, 1.766, 17.903], [7.891, 5.057, 16.439], [4.119, 2.587, 23.735], [0.728, 0.134, 18.571], [4.124, 6.467, 22.262], [9.371, 0.103, 21.974], [4.185, 6.742, 20.149], [4.118, 5.03, 23.793], [8.956, 6.942, 18.011], [2.364, 2.626, 21.782], [0.624, 5.026, 23.797], [9.366, 7.88, 21.782], [5.873, 0.104, 21.97], [7.857, 2.776, 17.751], [1.969, 4.504, 18.848], [9.447, 1.04, 18.37], [2.504, 2.738, 19.743], [10.168, 9.057, 17.729], [5.86, 9.671, 17.915], [5.873, 9.132, 23.36], [5.867, 2.63, 21.78], [4.122, 5.436, 18.514], [7.619, 5.031, 23.797], [9.17, 2.661, 19.625], [9.845, 4.46, 18.815], [0.614, 2.584, 23.738], [9.368, 3.881, 23.372], [5.994, 8.233, 19.56], [5.872, 5.351, 21.978], [4.132, 1.428, 20.086], [7.621, 6.47, 22.268], [4.173, 9.24, 19.743], [7.833, 9.306, 19.24], [2.374, 9.129, 23.36], [0.625, 6.464, 22.265], [7.413, 0.592, 17.977], [9.461, 7.727, 15.1], [2.38, 7.876, 21.776], [7.613, 2.588, 23.74], [4.128, 7.837, 23.733], [9.372, 5.354, 21.985], [4.044, 0.19, 18.191], [4.12, 1.218, 22.26], [4.49, 2.464, 15.933], [0.605, 1.773, 20.137], [6.152, 6.975, 18.021], [3.848, 0.576, 16.208], [0.629, 7.835, 23.732], [8.031, 10.422, 16.194], [2.372, 5.348, 21.975], [9.372, 9.133, 23.365], [0.716, 9.292, 20.052], [6.369, 3.315, 15.526], [0.622, 10.276, 23.791], [7.722, 5.419, 18.564], [2.535, 8.074, 19.538], [4.126, 3.959, 19.965], [2.369, 0.1, 21.971], [0.62, 1.216, 22.265], [2.37, 3.88, 23.368], [7.46, 1.442, 20.045], [5.873, 7.879, 21.776], [3.941, 4.364, 16.79], [1.91, 6.875, 14.442], [0.774, 5.81, 16.928], [4.125, 5.766, 14.299], [7.779, 8.212, 16.616], [9.596, 0.819, 14.613], [6.013, 4.221, 12.671], [5.926, 4.527, 18.407], [2.314, 4.914, 15.618], [8.992, 2.725, 15.336], [7.858, 4.348, 11.669], [2.6, 0.872, 14.083], [2.908, 6.948, 17.917], [6.219, 5.306, 14.497], [5.107, 2.275, 12.143], [7.66, 4.001, 20.104], [2.323, 9.44, 17.941], [0.657, 6.63, 19.698], [0.859, 10.269, 15.2], [0.926, 8.163, 16.081]]}, "structure_after_r2SCAN": {"cell_angstrom": [10.5, 10.5, 29.0], "elements": "O O O O O O Si O O O O Si O Si O O O O O O Si Si O O O Si O O Si Si O O Si O O O Si Si O O O Si O Si O Si O O O O O Si Si Si O O Si Si O Si O Si O Si O O O Si O O O Si O O O Hf O O O Hf Hf Hf O O O Hf Hf O O O O O O O O O O O Hf O O Hf O Hf O Hf O O Hf Hf O O Hf O O Hf Hf Hf O O O O O Hf Hf Hf O O O O O O Hf O O O Hf Hf O O Hf Hf O O O O O O Dy Dy O O Lu O Dy Dy O Lu Dy O O O O Dy", "tags": "10001101011011010100010001101011110100110100101110011000110110110010001012112222121121221212222111111221211221212112211222212111121221121112221211111111111111111111", "positions_angstrom": [[1.177, 3.503, 10.857], [0.661, 9.747, 8.178], [6.392, 0.08, 5.914], [7.056, 6.276, 7.803], [3.206, 2.052, 11.724], [6.797, 4.348, 9.802], [3.548, 4.322, 8.425], [3.336, 9.794, 12.581], [1.014, 5.761, 5.555], [2.045, 8.929, 10.388], [3.686, 7.351, 11.726], [2.032, 4.522, 5.854], [3.214, 2.998, 15.0], [6.203, 9.519, 9.881], [0.21, 8.219, 6.06], [8.686, 2.005, 9.434], [8.786, 9.761, 6.903], [4.715, 9.177, 10.284], [6.623, 9.384, 8.328], [3.448, 2.837, 9.073], [7.683, 5.137, 8.734], [3.299, 6.454, 12.983], [4.848, 4.446, 7.456], [6.923, 8.059, 5.978], [3.56, 4.6, 5.202], [10.208, 6.622, 9.52], [9.141, 8.292, 12.465], [0.083, 6.417, 7.967], [1.602, 10.177, 9.456], [8.781, 2.547, 7.928], [7.229, 8.539, 10.673], [3.225, 5.166, 9.767], [1.244, 5.445, 18.024], [2.614, 5.111, 12.305], [0.452, 0.403, 5.8], [0.944, 1.538, 12.843], [10.4, 6.648, 6.357], [6.131, 1.59, 6.481], [0.852, 6.05, 10.482], [8.993, 10.422, 10.995], [1.228, 3.154, 5.405], [1.977, 4.929, 10.836], [7.602, 1.926, 7.04], [0.953, 1.858, 6.366], [9.768, 8.13, 9.904], [5.069, 4.354, 5.849], [8.842, 5.752, 9.786], [6.524, 0.595, 10.314], [5.177, 1.875, 13.596], [2.431, 1.623, 6.976], [10.278, 2.245, 7.421], [1.617, 1.999, 11.434], [8.036, 1.182, 10.662], [3.51, 1.493, 8.168], [5.62, 2.829, 5.529], [5.017, 1.381, 7.634], [8.79, 8.811, 11.01], [8.952, 7.208, 13.677], [8.871, 6.285, 5.87], [3.44, 8.889, 11.29], [1.049, 0.959, 10.278], [7.275, 6.494, 6.212], [7.485, 7.356, 14.422], [8.465, 3.496, 15.837], [2.263, 4.556, 7.466], [8.531, 4.134, 7.796], [7.781, 2.207, 11.851], [10.399, 9.663, 6.733], [6.222, 5.468, 5.457], [3.064, 0.186, 8.977], [8.988, 5.716, 13.104], [7.186, 9.444, 6.793], [8.213, 6.855, 19.707], [4.735, 10.31, 23.276], [2.966, 1.519, 17.673], [10.072, 8.21, 19.073], [9.971, 2.664, 21.274], [8.231, 7.87, 23.23], [8.237, 10.313, 23.278], [6.482, 3.912, 22.858], [6.51, 2.972, 19.198], [8.234, 1.253, 21.753], [6.098, 1.788, 17.439], [8.395, 5.106, 16.063], [4.732, 2.618, 23.225], [1.316, 0.191, 17.779], [4.737, 6.498, 21.752], [9.984, 0.134, 21.464], [4.798, 6.784, 19.638], [4.732, 5.061, 23.284], [9.546, 6.958, 17.612], [2.977, 2.658, 21.273], [1.237, 5.057, 23.288], [9.979, 7.912, 21.272], [6.486, 0.135, 21.461], [8.427, 2.833, 17.355], [2.586, 4.474, 18.131], [10.017, 1.076, 17.833], [3.098, 2.745, 19.214], [10.631, 9.055, 17.259], [6.444, 9.681, 17.466], [6.487, 9.163, 22.85], [6.48, 2.661, 21.27], [4.813, 5.512, 18.026], [8.232, 5.062, 23.288], [9.799, 2.667, 19.138], [10.464, 4.477, 18.372], [1.227, 2.615, 23.228], [9.981, 3.912, 22.862], [6.553, 8.258, 19.111], [6.486, 5.382, 21.468], [4.726, 1.461, 19.59], [8.234, 6.501, 21.758], [4.731, 9.266, 19.269], [8.401, 9.322, 18.776], [2.988, 9.16, 22.851], [1.238, 6.495, 21.756], [7.964, 0.63, 17.567], [9.963, 7.813, 14.794], [2.993, 7.907, 21.266], [8.227, 2.619, 23.231], [4.741, 7.868, 23.224], [9.985, 5.385, 21.476], [4.635, 0.184, 17.707], [4.734, 1.249, 21.75], [5.151, 2.48, 15.49], [1.222, 1.816, 19.576], [6.689, 6.999, 17.569], [4.498, 0.583, 15.721], [1.242, 7.866, 23.222], [8.499, 10.464, 15.777], [2.986, 5.38, 21.466], [9.985, 9.164, 22.856], [1.35, 9.35, 19.409], [7.045, 3.227, 15.071], [1.235, 10.307, 23.281], [8.364, 5.425, 18.178], [3.097, 8.112, 19.015], [4.697, 3.993, 19.414], [2.982, 0.132, 21.462], [1.233, 1.247, 21.755], [2.983, 3.911, 22.858], [8.073, 1.456, 19.572], [6.487, 7.91, 21.266], [4.898, 4.608, 16.147], [2.237, 6.959, 14.082], [1.246, 5.936, 16.495], [4.454, 5.909, 13.952], [8.308, 8.265, 16.298], [10.1, 0.886, 14.515], [6.35, 4.471, 12.581], [6.575, 4.567, 18.017], [2.949, 5.034, 15.39], [9.698, 2.867, 15.04], [8.213, 4.377, 11.635], [3.039, 0.957, 13.931], [3.474, 6.917, 17.377], [6.463, 5.392, 14.511], [5.372, 2.72, 11.746], [8.295, 4.0, 19.687], [2.954, 9.401, 17.388], [1.304, 6.616, 19.24], [1.358, 10.579, 15.452], [1.451, 8.12, 15.752]]}, "notes_on_the_results": {"known_limit": "Where our DFT code holds a lanthanide's 4f shell in the core, it uses pslibrary's PAW files with an added f projector. That projector was set by agreement with VASP, so a repeat in VASP isn't wholly independent. "}, "run_times": ["melt and quench of 2 cells with the learned potential PET-MAD, 64 runs (164 atoms): 1,991 to 6,834 s each on 4 vCPUs (AMD EPYC, Intel Xeon).", "r²SCAN relaxation in our DFT code, 128 runs (164 atoms): 151 to 884 s each on 16 vCPUs (AMD EPYC, Intel Xeon).", "HSE06 single point in our DFT code, 4 runs (164 atoms): 485 to 964 s each on 16 vCPUs (AMD EPYC, Intel Xeon)."]}